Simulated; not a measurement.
{"formula": "Cs2ZnSn", "space_group": "Cmcm", "property": "spin–orbit splittings at the band edges", "method": {"name": "r²SCAN with spin–orbit coupling", "program": "our DFT code", "known_error": "In our tests on 11 semiconductors with no atom heavier than tellurium, r²SCAN's split-off energies were typically 5% under the measured ones (in Carrier and Wei, arXiv:cond-mat/0403409), while its gaps are usually too narrow, and its spin splittings have had only one test against measurement (Sakano et al., arXiv:1205.3005)."}, "notes": ["The bands, and so the gap, were made self-consistent with spin–orbit coupling, with no atom moved.", "The crystal has an inversion, which with time reversal keeps every level twofold, so no band's spins are split."], "values": {"r²SCAN_gap_without_the_coupling_eV": 0.87, "r²SCAN_gap_with_the_coupling_eV": 0.88, "valence_top_at": "Γ", "conduction_bottom_at": "Γ", "valence_spin_splitting_meV": 0, "valence_spin_splitting_coefficient_α_eV_Å": 0, "conduction_spin_splitting_meV": 0, "conduction_spin_splitting_coefficient_α_eV_Å": 0}, "structure": {"cell": {"a": 12.083, "b": 8.257, "c": 7.077}, "sites": [["Cs", "8g", 0.1645, 0.3384, 0.25], ["Zn", "4a", 0, 0, 0], ["Sn", "4c", 0, 0.7727, 0.25]], "relaxed_in": "r²SCAN", "starting_structure": "a calculated one from the Open Quantum Materials Database"}, "ground_state": {"method": "r²SCAN", "program": "our DFT code", "energy_above_hull_meV_per_atom": 0, "magnetic_order": "none"}, "repeats": [{"of": "a study of the band edges with spin–orbit coupling", "report": ["VASP calculated the crystal again in r²SCAN with spin–orbit coupling, self-consistently and with no atom moved. VASP's levels were taken at the k-points of our DFT code's edges. The bands without the coupling are our DFT code's.", "Band gap with the coupling: 0.87 eV, direct, at Γ.", "Without the coupling, neither edge is a threefold level that lies clear of the other bands, so no split-off energy is given.", "The crystal has an inversion, which with time reversal keeps every level twofold, so no band's spins are split."]}], "notes_on_the_results": {"notes": ["Without the coupling, neither edge is a threefold level that lies clear of the other bands, so no split-off energy is given.", "The remaining notes are on the crystal's structure and ground state.", "At its size, the gap in r²SCAN is typically 20 to 40% too narrow, by our tests, and can be under half the real one."]}, "run_times": {"this_property": ["Our DFT code, r²SCAN+SOC single point with band energies (8 atoms, 48 k-points, with a search for the band edges over many further k-points): 12 s on 16 vCPUs (AMD EPYC)."]}}